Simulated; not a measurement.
{"formula": "CuF2", "space_group": "Pbcn", "property": "effective masses", "method": {"name": "r²SCAN without spin–orbit coupling or phonons, as the bare bands' conductivity masses, averaged over each edge's carriers at 300 K", "program": "The DFT code and BoltzTraP2 26.3.1"}, "notes": ["A carrier's mass is the harmonic mean over directions.", "The distance to the next band is the least at one k-point, among the states within 0.1 eV of the edge.", "The moments are held in their order, which a real crystal may have lost at 300 K. Another order, even of nearly the same energy, can halve or double a heavy mass.", "Coordinates of k are in the reciprocal axes of the conventional cell.", "The remaining notes are on the crystal's structure and ground state.", "r²SCAN can choose the wrong magnetic order, or give one to a crystal that really has none."], "caution": "Some of these results are doubtful; see the notes after them.", "values": {"electron_mass_mₑ": 4.8, "electron_masses_by_direction_mₑ": {"along b": 1.9, "along a": 20, "along c": 26}, "electron_density_of_states_mass_mₑ": 10, "effective_density_of_conduction_states_at_300_K_per_cm3": 8.1e+20, "conduction_bottom_at": "near k = (0.23, 0.5, 0)", "distance_to_the_next_conduction_band_of_its_spin_eV": 0.0, "hole_mass_mₑ": 14, "hole_masses_by_direction_mₑ": {"along c": 11, "along a": 13, "along b": 22}, "hole_density_of_states_mass_mₑ": 14, "effective_density_of_valence_states_at_300_K_per_cm3": 1.3e+21, "valence_top_at": "Γ", "distance_to_the_next_valence_band_of_its_spin_eV": 0.0}, "structure": {"cell": {"a": 4.493, "b": 5.35, "c": 5.671}, "sites": [["Cu", "4c", 0, 0.1559, 0.25], ["F", "8d", 0.2433, 0.1006, 0.615]], "relaxed_in": "r²SCAN", "starting_structure": "a calculated one from the Open Quantum Materials Database"}, "ground_state": {"method": "r²SCAN", "program": "dft", "energy_above_hull_meV_per_atom": 7, "magnetic_order": "antiferromagnetic"}, "notes_on_the_results": {"notes": ["The gap of these bands, 1.47 eV, is well under HSE06's, 4.85, but HSE06 can overstate the gaps of such compounds, so either may be the nearer.", "The remaining notes are on the crystal's structure and ground state.", "The crystal lies 7 meV per atom above another structure of this formula, a measured one (COD 1533167) in space group P2_1/c.", "Without a U, the gap in r²SCAN of a compound with moments on an open d shell can be several times too narrow."], "on_the_method": {"known_error": "We have no test on magnets or on bands as narrow as its electrons' and holes', whose masses depend strongly on the functional, and whose real carriers often hop as small polarons."}}, "run_times": {"this_property": ["r²SCAN single point with band energies, 5 runs (12 atoms, 300 k-points, spin-polarised): from 15 s (bands at 84 k-points) to 31 s (bands at 320 k-points) on 16 vCPUs (AMD EPYC), summing to 2.0 min.", "BoltzTraP2, band interpolation and Boltzmann transport (12 atoms, 12 bands, 429 irreducible k-points): 10 s on 4 vCPUs (AMD EPYC).", "Together these used 33 vCPU-minutes."]}}